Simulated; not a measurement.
{"formula": "Mg2ZnNpO6", "space_group": "R3", "property": "orbital make-up of the electronic states", "method": {"name": "r²SCAN+U (U = 1 eV on Np), with Löwdin's projections of the states", "program": "dft", "known_error": "We haven't tested it with a U on an f shell, and without a U another choice of orbitals often changes a share by 10 to 60% of itself, and typically moves a centre by 0.1 eV, or by 0.3 for an early metal's d and 0.7 for a metal's p."}, "notes": ["The DFT code projects the states on free atoms' orbitals, made orthogonal by Löwdin's method, and our own script averages over energy, so counts and shares are approximate.", "A shell's centre is the mean energy of the middle 80% of its filled states, over all its element's atoms, and its marks are the means around their 10% and 90% points. Its count includes its share of the bonds, so a formally empty shell has one too.", "What a shell has below the lowest energy that is counted, as in the 2s bands of N, O and F, is left out, so its count can be short.", "In our tests against measurement (in arXiv:1505.05245 and arXiv:2007.11150), r²SCAN put the d states of Zn and Cd 1.6 to 3.2 eV too high.", "Energies are from the valence-band top, and states are counted down to −12 eV, or −17 for Zn 3d. A shell may have gaps between its marks, so its centre is a mean and needn't be a level. Weight in a distant band can pull a mark far out, and the centre too.", "The U lowers the filled states of the shell that it acts on and raises the empty ones, so these figures depend on its size.", "In reality the 5f states of Np are much changed by spin–orbit coupling and by correlation, which are left out, so their figures are only a rough guide.", "The shares of the highest filled and the lowest empty state are means over any states that are degenerate with them. Those within 0.3 eV can differ, since a flatter band nearby can outweigh that state.", "The rest of the states lies in shells that aren't named, such as most elements' outer s, or in no orbital, as between the atoms. Most metals' empty p shells aren't projected on, so their neighbours' counts and shares take in part of that weight.", "The d shell of Np is wide enough to take in part of the neighbours' states, so its weight in the filled states can be too high.", "The remaining notes are on the crystal's structure and ground state.", "The ground state's moments on neptunium are the spins alone, without the orbital moments that spin–orbit coupling brings. The real moments on neptunium, and their order, may be quite different, or they may vanish.", "With spin–orbit coupling a gap in r²SCAN+U is usually too narrow, so it needn't be nearer the real one than the gap without.", "r²SCAN+U can choose the wrong magnetic order, or give one to a crystal that really has none."], "caution": "The crystal's structure or ground state is in some doubt; see the notes after the results.", "values": {"filled_shells": {"Zn 3d": {"electrons_per_atom": 9.9, "centre_eV": -4.34, "lower_mark_eV": -5.0, "upper_mark_eV": -2.2}, "Np 6d": {"electrons_per_atom": 1.7, "centre_eV": -3.67, "lower_mark_eV": -5.1, "upper_mark_eV": -1.8}, "Np 5f": {"electrons_per_atom": 3.6, "centre_eV": -1.42, "lower_mark_eV": -3.4, "upper_mark_eV": -0.3}, "O 2p": {"electrons_per_atom": 4.9, "centre_eV": -2.3, "lower_mark_eV": -4.6, "upper_mark_eV": -0.6}}, "shares_within_0.3_eV_of_the_valence_band_top_percent": {"O 2p": 66, "Np 5f": 21, "Zn 3d": 7, "Np 6d": 1, "the rest": 5}, "shares_within_0.3_eV_of_the_conduction_band_bottom_percent": {"Np 5f": 87, "O 2p": 9, "the rest": 4}, "shares_of_the_highest_filled_state_percent": {"O 2p": 76, "Np 5f": 10, "Zn 3d": 7, "the rest": 7}, "shares_of_the_lowest_empty_state_percent": {"Np 5f": 87, "O 2p": 4, "the rest": 8}, "other_spins_edge_below_the_valence_band_top_eV": 0.12, "other_spins_edge_above_the_conduction_band_bottom_eV": 0.24, "top_and_bottom_have_opposite_spins": true}, "structure": {"cell": {"a": 5.276, "c": 14.214}, "sites": [["Mg", "3a", 0, 0, 0], ["Mg", "3a", 0, 0, 0.4919], ["Zn", "3a", 0, 0, 0.2077], ["Np", "3a", 0, 0, 0.6984], ["O", "9b", 0.03, 0.3577, 0.7677], ["O", "9b", 0.0329, 0.6669, 0.2704]], "relaxed_in": "r²SCAN+U (U = 1 eV on Np)", "starting_structure": "a calculated one from the Alexandria database"}, "ground_state": {"method": "r²SCAN+U", "program": "dft", "energy_above_hull_meV_per_atom": 50, "magnetic_order": "ferromagnetic", "kind_of_order_is_decided_in_this_method": false}, "notes_on_the_results": {"notes": ["The remaining notes are on the crystal's structure and ground state.", "The magnetic order is undecided, since the lowest states are too close to rank with confidence.", "The gap depends on the order: in r²SCAN+U and on the same k-points, another state, with opposed spins and no net moment, has a gap that is 0.15 eV wider.", "The electrons with a U may settle in several states, and this is the lowest that a search found in this cell."]}, "run_times": {"this_property": ["r²SCAN+U single point with density of states (10 atoms, 6×6×6 k-mesh, 13×13×13 k-mesh for the density of states, spin-polarised): 89 s on 16 vCPUs (Intel Xeon)."]}}